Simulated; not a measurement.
{"formula": "SrAl2Ge2O8", "space_group": "P-3", "property": "electronic permittivity and Born charges", "method": {"name": "HSE06 perturbation theory, with the ions held, on the structure from r²SCAN", "program": "dft", "known_error": "In our tests of HSE06 on 19 crystals without moments, the electronic permittivity was typically 2% from the measured one, and at worst 35% too low."}, "notes": ["The indices and the reflectance, at normal incidence, hold well below the gap and above the vibrations, and the polarisability is by Clausius and Mossotti's relation.", "Tensors have x along a and y in the plane of a and b, and a Born tensor is that of the atom at its site's listed position, with a row for each direction of the field. An element's sites are numbered in the structure's order.", "The structure's stability wasn't tested in HSE06.", "The remaining notes are on the crystal's structure and ground state.", "The gap in r²SCAN is typically 20 to 30% too narrow, by our tests."], "structure": {"cell": {"a": 5.314, "c": 7.766}, "sites": [["Sr", "1a", 0, 0, 0], ["Al", "2d", "1/3", "2/3", 0.2815], ["Ge", "2d", "1/3", "2/3", 0.7194], ["O", "2d", "1/3", "2/3", 0.5006], ["O", "6g", -0.0007, 0.392, 0.1964]], "relaxed_in": "r²SCAN", "starting_structure": "a calculated one, made by putting other elements into a structure from the Materials Project or the Crystallography Open Database and relaxing it with the learned potential PET-OMat"}, "values": {"electronic_permittivity": 2.55, "refractive_index": 1.6, "principal_refractive_indices": [1.598, 1.598, 1.598], "birefringence": 0.0, "reflectance_below_the_gap": 0.053, "electronic_polarisability_Å3_per_formula_unit": 15.5, "electronic_permittivity_tensor": [[2.55, 0, 0], [0, 2.55, 0], [0, 0, 2.55]], "born_charges_e": [{"site": "Sr", "mean": 2.55, "tensor": [[2.51, -0.09, 0], [0.09, 2.51, 0], [0, 0, 2.63]]}, {"site": "Al", "mean": 2.67, "tensor": [[2.66, 0.19, 0], [-0.19, 2.66, 0], [0, 0, 2.68]]}, {"site": "Ge", "mean": 3.13, "tensor": [[3.11, -0.04, 0], [0.04, 3.11, 0], [0, 0, 3.16]]}, {"site": "O1", "mean": -1.71, "tensor": [[-1.17, -0.01, 0], [0.01, -1.17, 0], [0, 0, -2.78]]}, {"site": "O2", "mean": -1.79, "tensor": [[-2.22, -0.38, 0.21], [-0.32, -1.68, -0.22], [0.22, -0.25, -1.46]]}]}, "ground_state": {"method": "r²SCAN", "program": "dft", "energy_above_hull_meV_per_atom": 12, "magnetic_order": "none"}, "run_times": {"this_property": ["HSE06 single point (13 atoms, 18 k-points): 8 s on 16 vCPUs (Intel Xeon).", "HSE06 DFPT permittivity and Born charges with their ground state (13 atoms, 18 k-points, further k-points of its own for the field's response): 50 s on 16 vCPUs (Intel Xeon).", "Together these used 15 vCPU-minutes."]}}